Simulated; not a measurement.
{"material": "ZnO with Co on 33.3% of the cation sites, stress-free", "wanted": "its permittivity, stiffness and piezoelectric constants", "series": ["ZnO with 16 X on cation sites, in a cell of 48 formula units, stress-free: the element X changes", "ZnO with n Co on cation sites, in a cell of 48 formula units, stress-free: the number n changes"], "method": "Plane-wave PAW DFT in our DFT code, at 0 K, in a neutral periodic cell of 48 formula units, Zn32Co16O48, with a smooth cutoff centred at 570 eV (510 in HSE06). Structures were searched with the learned potential PET-MAD, and relaxed on the forces of r²SCAN+rVV10. The cations are in one fixed quasi-random arrangement. The cell's a and c are relaxed, and it keeps its hexagonal shape. The moments of Co start high and parallel, and there is no Hubbard U. Values in r²SCAN, PBEsol, LDA and HSE06 are each relaxed again in that functional, on its own lattice. Gaps are between the last filled and the first empty level on four k-points that include Γ, after a search for lower electronic states. Optical permittivities and Born charges are by perturbation theory, on k-points that our DFT code refines. The ions' harmonic response, the stiffness and the Berry phases are by finite differences on a shifted 2×2×2 k-mesh, and in HSE06 on those four points.", "definitions": "Permittivities are relative and at fixed strain, stiffnesses are at fixed field, and piezoelectric constants are the proper ones. All are those of one domain, with no part from moving walls, hopping defects or a change of phase. Axis 3 is c, from a cation to the anion that it bonds along c, and the tensors are averaged about it. d33f = e33/C33 and e31f = e31 − e33·C13/C33 are a clamped film's, kt² = e33²/(e33² + ε₀·ε33·C33), and the sound speed is the longitudinal one at open circuit. The effective polar frequency is that at which one vibration with all the Born charges' strength would give the ions' part of the permittivity. The shifts are means along axis 3, for a field or a strain along it, and linearity is tested only there. Coordinations are Hoppe's effective ones.", "known_errors": ["Mean errors of r²SCAN+rVV10 against measurements at room temperature, with marks that were set beforehand: undoped wurtzites' stiffness, 5% on 15 values (mark 10%); undoped wurtzites' piezoelectric constants, 17% on 6 values (mark 20%); undoped wurtzites' static permittivity, 8% on 5 values (mark 15%); d33 in wurtzite alloys other than AlScN, 57% on 4 values (mark 30%), which misses; their gain in d33, 37% on 6 changes with doping (mark 50%); wurtzites' optical permittivity, 12% on 11 values (mark 10%) and 37% on 5 changes with doping (mark 50%), which misses.", "For ZnO and its alloys alone, the sizes were off by these amounts: static permittivity +12 to +18% (2 values); constants e +9 to +43% (3 values); constants d +71 to +122% (2 values); stiffness −19 to +14% (5 values); optical permittivity +13 to +20% (7 values).", "Most alloys' measured values are films' or resonators', and laboratories differ by up to about half, so that error may not all be the method's. Strained films, GaN's piezoelectric constants and hosts other than AlN, GaN and ZnO weren't checked against measurements.", "Against denser k-meshes, in three alloys, the semilocal permittivities, stiffnesses and e33 moved by 0.2% at most, and the shears' e by under 2%.", "In 8 polar cells VASP, along our DFT code's patterns of shifts, differed on average by 12.6% in the ions' part of ε33, 1.2% in e33 and 0.3% in C33.", "In 12 nitride alloys, the standard deviation between two or three quasi-random arrangements was 0 to 8% in e33, 1 to 12% in d33f and 0 to 5% in ε33."], "doubts": ["Some of these results are doubtful; see the notes after them."], "phases": {"wurtzite": {"static_permittivity_33": {"HSE06": 8.75}, "static_permittivity_11": {"HSE06": 8.1}, "optical_permittivity_33": {"HSE06": 3.89}, "optical_permittivity_11": {"HSE06": 3.85}, "e33_C_per_m2": {"HSE06": 1.05}, "e31_C_per_m2": {"HSE06": -0.49}, "e15_C_per_m2": {"HSE06": -0.38}, "d33_pm_per_V": {"HSE06": 9.5}, "d31_pm_per_V": {"HSE06": -4.5}, "d15_pm_per_V": {"HSE06": -9.6}, "d33f_pm_per_V": {"HSE06": 4.95}, "e31f_C_per_m2": {"HSE06": -1.02}, "thickness_coupling_kt2_percent": {"HSE06": 6.3}, "C33_GPa": {"HSE06": 213}, "C11_GPa": {"HSE06": 210}, "C12_GPa": {"HSE06": 123}, "C13_GPa": {"HSE06": 107}, "C44_GPa": {"HSE06": 40}, "sound_speed_along_c_km_per_s": {"HSE06": 6.43}, "gap_eV": {"r²SCAN+rVV10": 0.02, "r²SCAN": 0.07, "PBEsol": 0.0, "LDA": 0.0, "HSE06": 1.89}, "lattice_constants_A": {"r²SCAN+rVV10": [3.226, 5.192], "r²SCAN": [3.236, 5.209], "PBEsol": [3.214, 5.203], "LDA": [3.161, 5.123], "HSE06": [3.255, 5.218]}, "no_value": {"r²SCAN+rVV10": "Its gap is under 0.3 eV, so no response was calculated.", "r²SCAN": "Its gap is under 0.3 eV, so no response was calculated.", "PBEsol": "Its gap is under 0.3 eV, so no response was calculated.", "LDA": "Its gap is under 0.3 eV, so no response was calculated."}, "what_explains_them_in_r²SCAN+rVV10": {"c_over_a": 1.609, "mean_u": 0.3801, "least_and_most_buckling_of_a_column_A": [0.61, 0.63], "volume_per_cation_site_A3": 23.4, "density_g_per_cm3": 5.622, "by_element": {"Zn": {"coordination": 4.0, "bond_A": 1.965, "bader_charge_e": 1.29}, "Co": {"coordination": 4.0, "bond_A": 1.969, "bader_charge_e": 1.28}, "O": {"coordination": 4.0, "bond_A": 1.966, "bader_charge_e": -1.29}}, "moment_muB": 48.0}}}, "changes": {"from": "ZnO, stress-free", "the wurtzite phase's static permittivity along c": {"HSE06": -0.29, "methods_agree_on_the_sign": "only one method"}, "the wurtzite phase's e33, in C/m²": {"HSE06": -0.11, "methods_agree_on_the_sign": "only one method"}, "the wurtzite phase's d33 with its plane clamped, in pm/V": {"HSE06": -0.35, "methods_agree_on_the_sign": "only one method"}, "the wurtzite phase's thickness coupling kt², in %": {"HSE06": -0.8, "methods_agree_on_the_sign": "only one method"}, "the wurtzite phase's C33, in GPa": {"HSE06": -6, "methods_agree_on_the_sign": "only one method"}}, "r²SCAN+rVV10_structure_of_the_wurtzite_phase": {"cell_A": [[9.679, 0.0, 0.0], [0.0, 11.176, 0.0], [0.0, 0.0, 10.385]], "fractional_positions": {"Zn": "0.9999 0.9995 0.0003; 0.1660 0.2499 0.0005; 0.0000 0.1670 0.2505; 0.0006 0.9999 0.5003; 0.1667 0.2498 0.5005; 0.9997 0.1664 0.7505; 0.1665 0.4162 0.7503; 0.0003 0.6673 0.2505; 0.1671 0.9173 0.2501; 0.0000 0.5003 0.5004; 0.9994 0.6664 0.7511; 0.1664 0.9165 0.7505; 0.3338 0.1671 0.2496; 0.5002 0.4167 0.2493; 0.5000 0.2502 0.5000; 0.3331 0.5002 0.9995; 0.4995 0.7498 0.0000; 0.5000 0.9164 0.2501; 0.5008 0.7504 0.4999; 0.5004 0.9163 0.7503; 0.8330 0.2497 0.0004; 0.6660 0.1672 0.2497; 0.6671 0.0004 0.5001; 0.8334 0.2503 0.5000; 0.6668 0.1666 0.7501; 0.8332 0.4164 0.7503; 0.6665 0.4998 0.9998; 0.8335 0.9174 0.2506; 0.6670 0.5002 0.4996; 0.8335 0.7501 0.5003; 0.6663 0.6661 0.7503; 0.8334 0.9163 0.7505", "Co": "0.1668 0.4168 0.2501; 0.9999 0.4999 0.0013; 0.1680 0.7495 0.9997; 0.1676 0.7499 0.4999; 0.3337 0.0001 0.9996; 0.4993 0.2502 0.9974; 0.3339 0.0002 0.5006; 0.3335 0.1661 0.7498; 0.4992 0.4169 0.7489; 0.3326 0.6666 0.2502; 0.3330 0.5000 0.4983; 0.3325 0.6664 0.7475; 0.6662 0.9999 0.0008; 0.8340 0.4168 0.2496; 0.8327 0.7500 0.0011; 0.6670 0.6667 0.2491", "O": "0.0002 0.0005 0.1903; 0.1667 0.2500 0.1903; 0.0000 0.1666 0.4404; 0.1662 0.4163 0.4406; 0.9999 0.9998 0.6902; 0.1664 0.2495 0.6904; 0.9996 0.1663 0.9404; 0.1664 0.4164 0.9403; 0.0005 0.5009 0.1913; 0.1664 0.7507 0.1903; 0.0001 0.6669 0.4405; 0.1671 0.9171 0.4399; 0.9999 0.4997 0.6904; 0.1651 0.7502 0.6901; 0.9998 0.6666 0.9404; 0.1663 0.9165 0.9401; 0.3338 0.0003 0.1901; 0.4999 0.2504 0.1888; 0.3333 0.1672 0.4397; 0.5007 0.4167 0.4394; 0.3335 0.9990 0.6908; 0.5001 0.2494 0.6896; 0.3319 0.1669 0.9402; 0.4998 0.4176 0.9393; 0.3337 0.5002 0.1895; 0.4995 0.7501 0.1897; 0.3345 0.6670 0.4405; 0.5006 0.9170 0.4400; 0.3322 0.4995 0.6894; 0.5002 0.7500 0.6899; 0.3340 0.6662 0.9389; 0.5001 0.9163 0.9400; 0.6666 0.0002 0.1908; 0.8332 0.2497 0.1901; 0.6667 0.1670 0.4398; 0.8337 0.4169 0.4401; 0.6668 0.9999 0.6901; 0.8334 0.2498 0.6900; 0.6670 0.1666 0.9397; 0.8333 0.4163 0.9402; 0.6667 0.4999 0.1894; 0.8340 0.7509 0.1910; 0.6670 0.6669 0.4399; 0.8337 0.9169 0.4405; 0.6669 0.4997 0.6897; 0.8328 0.7496 0.6903; 0.6663 0.6664 0.9401; 0.8335 0.9166 0.9400"}}, "notes_on_the_results": {"doubts": ["In the wurtzite phase our DFT code warned of lower_energy_magnetic_state."]}, "run_times": ["one phase's search with PET-MAD, and its r²SCAN+rVV10 relaxations in our DFT code, 2 runs (96 atoms): 182 to 318 s each on 8 vCPUs (AMD EPYC, Intel Xeon).", "r²SCAN+rVV10 relaxations and responses to fields and strains, for 1 phase, in our DFT code (96 atoms): 387 s on 16 vCPUs (AMD EPYC 9755).", "the phases relaxed again in r²SCAN, in our DFT code, with steps from PET-MAD (96 atoms): 275 s on 8 vCPUs (Intel Xeon).", "r²SCAN relaxations and responses to fields and strains, for 1 phase, in our DFT code (96 atoms): 1,120 s on 16 vCPUs (Intel Xeon).", "the phases relaxed again in PBEsol, in our DFT code, with steps from PET-MAD (96 atoms): 256 s on 8 vCPUs (Intel Xeon).", "PBEsol relaxations and responses to fields and strains, for 1 phase, in our DFT code (96 atoms): 184 s on 16 vCPUs (Intel Xeon).", "the phases relaxed again in LDA, in our DFT code, with steps from PET-MAD (96 atoms): 322 s on 8 vCPUs (Intel Xeon).", "LDA relaxations and responses to fields and strains, for 1 phase, in our DFT code (96 atoms): 321 s on 16 vCPUs (AMD EPYC 9755).", "HSE06 relaxations and responses to fields and strains, for 1 phase, in our DFT code (96 atoms): 867 s on one H100."]}